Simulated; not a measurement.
{"material": "amorphous SiO₂/largely crystalline HfO₂ with an oxide layer of 75% Sc and 25% Al", "family": "dipole layers between amorphous silica and largely crystalline hafnia", "design": {"dopant": "Sc", "codopant": "Al", "share": 25}, "added_cations_1e14_per_cm2": {"Al": 1.81, "Sc": 5.44}, "method": "Learned potentials made this structure. NEP89 quenched the two films, and PET-MAD relaxed them, and then, with every mass set to 25 u, melted the middle of the stack at 5000 K, held it at 3200 K for 4.5 ps, cooled it to 1400 K in 9 ps and then to 100 K, and relaxed it. r²SCAN at 500 eV (PAW, Γ point, dipole correction) then relaxed it for up to 12 steps, towards 0.12 eV/Å. Atoms tagged 0 stayed where the potentials put them, and those tagged 2 moved as one body. The undoped stacks' and crystalline oxides' values were calculated beforehand in the DFT code, with the same PAW files. A threshold shift is the vacuum step of a blank, which is the same stack with a layer of HfO₂, less this stack's.", "check_against_measurements": "This method missed its check: for six elements, differences between mean shifts were 0.32 V off, where 0.25 was allowed and predicting no change gives 0.44. That supports a large change's direction, and not its size. The other quantities are unchecked. Measured with Al alone, in other stacks: +40 mV for each 10¹⁴/cm² (Suarez-Segovia et al., IEEE Electron Device Letters), and +0.12 V for 0.56 nm of its oxide (Zheng et al., IEEE Transactions on Electron Devices, 2022). Measured with Sc alone, in other stacks: −0.05 V for a whole film of its oxide, with fixed charge taken out (Adachi et al., ECS Transactions 11(4), 157, 2007).", "limits": "There is no silicon channel, gate metal or fixed charge, and the layer was put at the interface by hand. The potentials have no explicit long-range electrostatics. PET-MAD's energies favour large dipoles more than r²SCAN's do, so it probably exaggerates differences between layers. The slab's free faces can set its gap. The melt's height is fixed by an assumed volume for each oxide, which the added thickness mostly repeats.", "note": "This is one small glass. Its step scatters from glass to glass by 0.6 to 1.2 V, depending on the layer, so only the mean of many is a prediction. A state's shares are as the DFT code divides it among the atoms, and another division would give other shares.", "zero_of_the_shifts": "The blank only adds HfO₂ to HfO₂, which should shift nothing, yet its vacuum step lies 0.26 ± 0.05 V from that of the stack with no layer, for an unknown cause. So the zero of these shifts is unsure by about that much, and those from the blank were mostly more negative than the measured ones. This layer's mean shift is negative from the blank and positive from the stack with no layer, so the calculation doesn't show which way it moves a threshold.", "threshold_shift_of_all_cells_V": {"mean": -0.063, "standard_error": 0.067, "cells": 127, "mean_from_the_stack_with_no_layer": 0.198}, "r2SCAN": {"vacuum_step_hafnia_less_silica_eV": -1.184, "slab_gap_eV": 3.838, "highest_filled_state_shares": {"O": 0.95, "Si": 0.01, "Hf": 0.03, "Sc": 0.01, "Al": 0.0}, "lowest_empty_state_shares": {"O": 0.37, "Si": 0.0, "Hf": 0.5, "Sc": 0.13, "Al": 0.0}, "threshold_shift_V": 0.41, "largest_force_left_eV_per_angstrom": 0.063, "dopants": {"Al": {"effective_coordination_number": 3.99, "oxygen_bond_angstrom": 1.745, "share_of_its_oxygens_on_Si": 0.12, "share_of_its_oxygens_on_Hf": 0.88}, "Sc": {"effective_coordination_number": 4.73, "oxygen_bond_angstrom": 2.069, "share_of_its_oxygens_on_Si": 0.39, "share_of_its_oxygens_on_Hf": 0.65}}, "Si_O_Si_bridges": 42, "oxygens_on_one_Si": 12, "O_O_bonds": 0}, "structure_from_the_learned_potentials": {"cell_angstrom": [10.5, 10.5, 29.0], "elements": "O O O O O O Si O O O O Si O Si O O O O O O Si Si O O O Si O O Si Si O O Si O O O Si Si O O O Si O Si O Si O O O O O Si Si Si O O Si Si O Si O Si O Si O O O Si O O O Si O O O Hf O O O Hf Hf Hf O O O Hf Hf O O O O O O O O O O O Hf O O Hf O Hf O Hf O O Hf Hf O O Hf O O Hf Hf Hf O O O O O Hf Hf Hf O O O O O O Hf O O O Hf Hf O O Hf Hf O O O Sc O O O Sc O Sc Al O Sc O O O O Sc Sc Al O O", "tags": "10001101011011010100010001101011110100110100101110011000110110110010001012112222121121221212222111111221211221212112211222212111121221121112221211111111111111111111", "positions_angstrom": [[0.779, 7.566, 14.241], [0.661, 9.747, 8.327], [6.392, 0.08, 6.062], [7.056, 6.276, 7.952], [9.13, 1.091, 11.966], [6.58, 4.481, 9.843], [3.548, 4.322, 8.574], [7.562, 0.906, 16.007], [1.014, 5.761, 5.704], [9.048, 8.745, 15.163], [4.715, 0.062, 15.835], [2.032, 4.522, 6.003], [3.451, 6.994, 11.818], [6.494, 9.314, 10.102], [0.21, 8.219, 6.209], [8.566, 2.051, 9.595], [8.786, 9.761, 7.052], [3.436, 5.41, 9.75], [6.623, 9.384, 8.476], [3.448, 2.837, 9.221], [7.683, 5.137, 8.883], [3.613, 8.605, 11.388], [4.848, 4.446, 7.605], [6.923, 8.059, 6.127], [3.56, 4.6, 5.351], [10.427, 5.764, 9.624], [5.195, 4.687, 12.171], [0.083, 6.417, 8.116], [1.675, 9.968, 9.569], [8.781, 2.547, 8.076], [7.445, 8.088, 10.613], [2.085, 4.741, 12.022], [8.851, 1.863, 16.236], [2.346, 8.74, 10.368], [0.452, 0.403, 5.949], [10.25, 4.196, 13.184], [10.4, 6.648, 6.505], [6.131, 1.59, 6.63], [0.139, 4.249, 10.332], [9.033, 7.683, 12.621], [1.228, 3.154, 5.554], [0.686, 3.899, 11.861], [7.602, 1.926, 7.189], [0.953, 1.858, 6.515], [1.093, 6.539, 10.455], [5.069, 4.354, 5.998], [8.819, 5.898, 9.806], [4.975, 9.002, 10.611], [7.196, 2.833, 11.75], [2.431, 1.623, 7.125], [10.278, 2.245, 7.569], [0.246, 0.879, 11.965], [7.921, 1.545, 10.994], [3.51, 1.493, 8.317], [5.62, 2.829, 5.678], [5.017, 1.381, 7.783], [7.592, 7.223, 11.996], [6.556, 4.336, 11.465], [8.871, 6.285, 6.019], [2.523, 5.92, 10.992], [0.716, 0.269, 10.561], [7.275, 6.494, 6.36], [7.686, 5.466, 12.064], [9.616, 7.643, 14.155], [2.263, 4.556, 7.615], [8.531, 4.134, 7.944], [6.942, 0.276, 10.715], [10.399, 9.663, 6.882], [6.222, 5.468, 5.605], [3.064, 0.186, 9.126], [8.97, 6.285, 14.802], [7.186, 9.444, 6.941], [6.606, 8.924, 17.555], [4.049, 10.241, 23.636], [7.659, 9.118, 19.83], [9.644, 8.369, 19.467], [9.286, 2.594, 21.635], [7.546, 7.801, 23.591], [7.551, 10.244, 23.639], [5.797, 3.842, 23.219], [5.756, 7.775, 19.373], [7.548, 1.184, 22.114], [0.839, 3.855, 19.172], [5.978, 7.485, 15.358], [4.047, 2.548, 23.586], [1.935, 9.264, 14.172], [4.052, 6.428, 22.113], [9.298, 0.064, 21.825], [3.98, 1.319, 20.066], [4.046, 4.992, 23.644], [0.498, 1.398, 19.928], [2.292, 2.588, 21.634], [0.552, 4.988, 23.649], [9.294, 7.842, 21.633], [5.8, 0.065, 21.822], [9.417, 9.907, 18.034], [4.929, 2.728, 16.17], [6.24, 7.44, 12.792], [0.256, 5.545, 18.184], [7.241, 6.444, 19.866], [4.099, 6.75, 20.087], [5.801, 9.093, 23.211], [5.794, 2.592, 21.631], [4.766, 8.5, 16.506], [7.547, 4.993, 23.648], [9.515, 2.725, 19.585], [3.905, 3.698, 19.105], [0.542, 2.546, 23.589], [9.296, 3.843, 23.223], [3.17, 1.551, 16.006], [5.8, 5.312, 21.829], [5.185, 6.648, 17.716], [7.548, 6.432, 22.119], [2.204, 1.623, 17.733], [3.34, 9.392, 12.766], [2.302, 9.09, 23.212], [0.552, 6.426, 22.116], [5.526, 2.564, 19.51], [3.889, 5.425, 15.382], [2.308, 7.837, 21.627], [7.541, 2.55, 23.592], [4.056, 7.799, 23.584], [9.3, 5.316, 21.837], [2.392, 2.559, 19.524], [4.048, 1.179, 22.111], [7.597, 0.067, 18.483], [0.556, 6.726, 19.952], [7.615, 1.565, 20.015], [9.052, 4.58, 18.97], [0.557, 7.796, 23.583], [3.153, 8.026, 15.366], [2.3, 5.31, 21.826], [9.299, 9.095, 23.217], [6.374, 4.796, 14.663], [1.984, 6.654, 17.74], [0.55, 10.237, 23.642], [2.483, 7.767, 19.374], [5.541, 4.898, 16.525], [9.391, 7.126, 17.95], [2.296, 0.062, 21.823], [0.547, 1.178, 22.116], [2.298, 3.842, 23.219], [7.44, 5.675, 16.892], [5.801, 7.841, 21.627], [1.969, 10.334, 15.872], [0.447, 3.299, 15.005], [2.228, 2.62, 14.755], [10.385, 1.432, 16.002], [0.675, 10.457, 13.197], [5.121, 6.074, 13.671], [0.983, 2.324, 12.002], [2.182, 6.288, 15.74], [7.535, 5.291, 18.581], [4.004, 8.822, 18.512], [7.816, 7.567, 16.259], [5.879, 1.134, 18.111], [8.78, 1.998, 17.868], [0.706, 4.865, 16.275], [6.362, 3.995, 18.364], [0.762, 0.124, 17.537], [8.262, 4.656, 14.042], [5.898, 1.265, 16.351], [8.784, 3.213, 15.351], [1.043, 9.192, 19.077]]}, "structure_after_r2SCAN": {"cell_angstrom": [10.5, 10.5, 29.0], "elements": "O O O O O O Si O O O O Si O Si O O O O O O Si Si O O O Si O O Si Si O O Si O O O Si Si O O O Si O Si O Si O O O O O Si Si Si O O Si Si O Si O Si O Si O O O Si O O O Si O O O Hf O O O Hf Hf Hf O O O Hf Hf O O O O O O O O O O O Hf O O Hf O Hf O Hf O O Hf Hf O O Hf O O Hf Hf Hf O O O O O Hf Hf Hf O O O O O O Hf O O O Hf Hf O O Hf Hf O O O Sc O O O Sc O Sc Al O Sc O O O O Sc Sc Al O O", "tags": "10001101011011010100010001101011110100110100101110011000110110110010001012112222121121221212222111111221211221212112211222212111121221121112221211111111111111111111", "positions_angstrom": [[0.797, 7.541, 14.119], [0.661, 9.747, 8.327], [6.392, 0.08, 6.062], [7.056, 6.276, 7.952], [9.122, 1.098, 11.956], [6.57, 4.459, 9.81], [3.548, 4.322, 8.574], [7.564, 0.882, 15.852], [1.014, 5.761, 5.704], [9.065, 8.747, 15.004], [4.725, 0.057, 15.683], [2.032, 4.522, 6.003], [3.436, 6.998, 11.811], [6.501, 9.297, 10.091], [0.21, 8.219, 6.209], [8.562, 2.041, 9.59], [8.786, 9.761, 7.052], [3.432, 5.43, 9.732], [6.623, 9.384, 8.476], [3.448, 2.837, 9.221], [7.683, 5.137, 8.883], [3.615, 8.601, 11.342], [4.848, 4.446, 7.605], [6.923, 8.059, 6.127], [3.56, 4.6, 5.351], [10.428, 5.759, 9.612], [5.152, 4.673, 12.101], [0.083, 6.417, 8.116], [1.68, 9.956, 9.558], [8.781, 2.547, 8.076], [7.467, 8.07, 10.545], [2.089, 4.72, 11.989], [8.859, 1.824, 16.088], [2.358, 8.701, 10.307], [0.452, 0.403, 5.949], [10.231, 4.205, 13.093], [10.4, 6.648, 6.505], [6.131, 1.59, 6.63], [0.167, 4.23, 10.264], [9.065, 7.604, 12.506], [1.228, 3.154, 5.554], [0.688, 3.886, 11.802], [7.602, 1.926, 7.189], [0.953, 1.858, 6.515], [1.075, 6.533, 10.47], [5.069, 4.354, 5.998], [8.82, 5.889, 9.813], [4.981, 8.968, 10.571], [7.152, 2.8, 11.723], [2.431, 1.623, 7.125], [10.278, 2.245, 7.569], [0.234, 0.871, 11.944], [7.908, 1.528, 10.982], [3.51, 1.493, 8.317], [5.62, 2.829, 5.678], [5.017, 1.381, 7.783], [7.604, 7.175, 11.908], [6.522, 4.301, 11.429], [8.871, 6.285, 6.019], [2.517, 5.917, 10.98], [0.716, 0.236, 10.558], [7.275, 6.494, 6.36], [7.66, 5.422, 12.016], [9.64, 7.615, 14.039], [2.263, 4.556, 7.615], [8.531, 4.134, 7.944], [6.94, 0.251, 10.717], [10.399, 9.663, 6.882], [6.222, 5.468, 5.605], [3.064, 0.186, 9.126], [8.997, 6.284, 14.73], [7.186, 9.444, 6.941], [6.607, 8.917, 17.423], [4.059, 10.258, 23.469], [7.672, 9.133, 19.694], [9.642, 8.36, 19.304], [9.295, 2.612, 21.468], [7.555, 7.818, 23.424], [7.561, 10.261, 23.472], [5.806, 3.859, 23.052], [5.76, 7.777, 19.213], [7.558, 1.201, 21.947], [0.854, 3.879, 19.055], [5.995, 7.51, 15.218], [4.057, 2.565, 23.419], [1.938, 9.247, 14.091], [4.061, 6.445, 21.946], [9.308, 0.081, 21.658], [3.987, 1.342, 19.901], [4.056, 5.008, 23.477], [0.512, 1.402, 19.745], [2.301, 2.605, 21.467], [0.561, 5.005, 23.482], [9.303, 7.859, 21.466], [5.81, 0.082, 21.655], [9.417, 9.876, 17.866], [4.93, 2.72, 16.046], [6.253, 7.421, 12.689], [0.274, 5.543, 18.036], [7.259, 6.457, 19.697], [4.102, 6.761, 19.925], [5.811, 9.11, 23.044], [5.804, 2.609, 21.464], [4.772, 8.51, 16.352], [7.556, 5.01, 23.481], [9.525, 2.73, 19.423], [3.93, 3.689, 18.856], [0.551, 2.563, 23.422], [9.305, 3.86, 23.056], [3.18, 1.54, 15.864], [5.81, 5.33, 21.662], [5.173, 6.655, 17.56], [7.558, 6.448, 21.952], [2.195, 1.671, 17.568], [3.333, 9.437, 12.686], [2.312, 9.107, 23.044], [0.562, 6.442, 21.949], [5.549, 2.554, 19.334], [3.892, 5.411, 15.274], [2.317, 7.854, 21.46], [7.551, 2.567, 23.424], [4.065, 7.816, 23.417], [9.31, 5.333, 21.669], [2.413, 2.592, 19.353], [4.058, 1.196, 21.944], [7.611, 0.06, 18.332], [0.567, 6.732, 19.794], [7.623, 1.575, 19.855], [9.07, 4.572, 18.792], [0.567, 7.813, 23.416], [3.18, 7.989, 15.201], [2.31, 5.327, 21.659], [9.309, 9.112, 23.049], [6.364, 4.797, 14.559], [1.977, 6.68, 17.575], [0.559, 10.254, 23.475], [2.49, 7.779, 19.209], [5.531, 4.886, 16.422], [9.386, 7.109, 17.801], [2.306, 0.079, 21.656], [0.557, 1.195, 21.949], [2.307, 3.859, 23.052], [7.424, 5.688, 16.742], [5.811, 7.858, 21.46], [1.992, 10.297, 15.803], [0.453, 3.267, 14.883], [2.232, 2.596, 14.618], [10.391, 1.397, 15.847], [0.65, 10.446, 13.176], [5.112, 6.079, 13.588], [0.976, 2.313, 11.969], [2.18, 6.265, 15.591], [7.568, 5.305, 18.418], [4.004, 8.836, 18.358], [7.832, 7.584, 16.13], [5.893, 1.125, 17.948], [8.807, 1.962, 17.719], [0.734, 4.833, 16.148], [6.404, 4.002, 18.246], [0.768, 0.15, 17.444], [8.259, 4.659, 13.981], [5.903, 1.261, 16.19], [8.792, 3.196, 15.244], [1.042, 9.196, 18.934]]}, "run_times": ["melt and quench of 2 cells with the learned potential PET-MAD, 64 runs (164 atoms): 2,057 to 5,938 s each on 4 vCPUs (AMD EPYC, Intel Xeon).", "r²SCAN relaxation, 128 runs (164 atoms): 103 to 852 s each on 16 vCPUs (AMD EPYC, Intel Xeon).", "HSE06 single point, 4 runs (164 atoms): 403 to 654 s each on 16 vCPUs (AMD EPYC)."]}